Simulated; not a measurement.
{"formula": "Pd9CuBi2", "space_group": "P4/mmm", "property": "electric field gradients and quadrupole couplings", "method": {"name": "r²SCAN", "program": "our DFT code", "known_error": "In our tests on 74 crystals, 83 quadrupole couplings of various elements lay typically 10% from the measured ones, and within 25% four times in five, though small ones can be far off."}, "notes": ["The gradients are for atoms at rest. Vzz is the tensor's principal value of largest size. A coupling is the size of eQVzz/h, for the isotope's tabulated quadrupole moment Q (Stone, IAEA, INDC(NDS)-0833, 2021, and for Bi arXiv:2503.19488). A site's number counts its element's sites in the structure's order. The gradients are calculated with harder PAW data than usual, which can change the gradients at elements other than Bi by about a tenth.", "Spin–orbit coupling is left out, which can move the gradients at and beside Bi. In our tests it moved some heavy elements' by next to nothing, and Bi's in Bi₂Se₃ by over half."], "caution": "Some of these results are doubtful; see the notes after them.", "structure": {"cell": {"a": 4.037, "c": 11.924}, "sites": [["Pd", "1a", 0, 0, 0], ["Pd", "2e", 0, 0.5, 0.5], ["Pd", "2g", 0, 0, 0.3315], ["Pd", "4i", 0, 0.5, 0.1522], ["Cu", "1c", 0.5, 0.5, 0], ["Bi", "2h", 0.5, 0.5, 0.318]], "relaxed_in": "r²SCAN", "starting_structure": "a calculated one from the Alexandria database"}, "values": {"sites": {"Pd1": {"Vzz_1e21_V_per_m2": null}, "Pd2": {"Vzz_1e21_V_per_m2": -8.26, "asymmetry": 0.21, "isotope": "105Pd", "quadrupole_coupling_size_MHz": 132, "highest_NQR_line_MHz": 39.2}, "Pd3": {"Vzz_1e21_V_per_m2": -9.0, "asymmetry": 0.0, "isotope": "105Pd", "quadrupole_coupling_size_MHz": 144, "highest_NQR_line_MHz": 43.1}, "Pd4": {"Vzz_1e21_V_per_m2": -4.27, "asymmetry": 0.25, "isotope": "105Pd", "quadrupole_coupling_size_MHz": 68.1, "highest_NQR_line_MHz": 20.2}, "Cu": {"Vzz_1e21_V_per_m2": -0.48, "asymmetry": 0.0, "isotope": "63Cu", "quadrupole_coupling_size_MHz": 2.55, "highest_NQR_line_MHz": 1.27}, "Bi": {"Vzz_1e21_V_per_m2": -1.14, "asymmetry": 0.0, "Vzz_axis": "along c", "isotope": "209Bi", "quadrupole_coupling_size_MHz": 11.6, "highest_NQR_line_MHz": 1.94}}}, "ground_state": {"method": "r²SCAN", "program": "our DFT code", "energy_above_hull_meV_per_atom": 18, "magnetic_order": "none"}, "notes_on_the_results": {"notes": ["In 10²¹ V/m², Vzz comes out as +0.09 (asymmetry 0.00) at Pd1. That isn't given as a value, since it changes much with the k-points.", "By Löwdin's projections, Bi's p orbital along the axis of Vzz holds 1.00 electrons, and the two across it 0.99 each on average. These counts move charge from anions to cations, so they compare only between sites with like neighbours, and to about 0.03 electron. In our tests an imbalance of under 0.2 electron followed the gradient poorly.", "The gradient at Pd2, Pd3 and Pd4 is what is left of large parts that cancel. In our repeats of gradients over 0.3 × 10²¹ V/m² that passed our other checks, our DFT code's and VASP's sizes differed by over a quarter at 3 of 36 sites of Pd and 12 of 55 of Pt.", "At Pd2, Pd3, Pd4 and Cu, a coarser mesh of k-points may change the gradient by up to a quarter, or by 0.04 × 10²¹ V/m² where it is small."]}, "run_times": {"this_property": ["Our DFT code, r²SCAN single point with electric field gradients (12 atoms, 968 k-points, 800 eV cutoff): 36 s on 16 vCPUs (AMD EPYC).", "Our DFT code, r²SCAN single point with electric field gradients (12 atoms, 432 k-points, 800 eV cutoff): 1.8 min on 4 vCPUs (Intel Xeon).", "Our DFT code, r²SCAN single point (12 atoms, 432 k-points): 63 s on 4 vCPUs (Intel Xeon).", "Together these used 21 vCPU-minutes."]}}